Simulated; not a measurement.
{"formula": "Mn3Cr2Nb(PO4)6", "space_group": "P1", "property": "altermagnetism and spin splitting", "method": {"name": "r²SCAN+U (U = 1.7 eV on Mn and 1 eV on Cr)", "program": "dft", "known_error": "Its classing of a given order agreed with a second analysis for all 137 antiferromagnets in our tests, so it is as sure as the calculated order and structure."}, "notes": ["The remaining notes are on the crystal's structure and ground state.", "In our tests on oxides, the gap in r²SCAN with a U missed measured ones by 0.5 eV on average, and was about as often too wide as too narrow.", "r²SCAN+U can choose the wrong magnetic order, or give one to a crystal that really has none.", "With a U, an order of the d orbitals can distort a crystal far more than it really does."], "caution": "The crystal's structure or ground state is in some doubt; see the notes after the results.", "values": {"is_altermagnet": false, "largest_spin_moment_within_a_sphere_μB": 4.13}, "structure": {"cell": {"a": 8.312, "b": 8.347, "c": 8.409, "alpha": 62.37, "beta": 62.79, "gamma": 62.67}, "sites": [["Mn", "1a", 0, 0, 0], ["Mn", "1a", 0.1993, 0.2015, 0.2032], ["Mn", "1a", 0.6936, 0.7077, 0.7052], ["Cr", "1a", 0.343, 0.3502, 0.3512], ["Cr", "1a", 0.8459, 0.8509, 0.85], ["Nb", "1a", 0.498, 0.4987, 0.5005], ["P", "1a", 0.0925, 0.8006, 0.4045], ["P", "1a", 0.2894, 0.6, 0.9167], ["P", "1a", 0.4003, 0.0986, 0.7947], ["P", "1a", 0.5984, 0.9159, 0.2928], ["P", "1a", 0.7971, 0.4035, 0.1019], ["P", "1a", 0.9111, 0.2971, 0.6097], ["O", "1a", 0.0242, 0.8171, 0.2602], ["O", "1a", 0.0932, 0.7424, 0.9079], ["O", "1a", 0.1082, 0.2804, 0.4565], ["O", "1a", 0.1789, 0.9544, 0.3418], ["O", "1a", 0.2541, 0.5942, 0.4281], ["O", "1a", 0.2584, 0.0265, 0.809], ["O", "1a", 0.2654, 0.4389, 0.1127], ["O", "1a", 0.3379, 0.1888, 0.9401], ["O", "1a", 0.3676, 0.525, 0.7445], ["O", "1a", 0.4246, 0.2592, 0.5867], ["O", "1a", 0.4361, 0.1121, 0.2739], ["O", "1a", 0.4394, 0.6642, 0.8967], ["O", "1a", 0.5174, 0.747, 0.3666], ["O", "1a", 0.5897, 0.4293, 0.2597], ["O", "1a", 0.6038, 0.9561, 0.786], ["O", "1a", 0.6646, 0.887, 0.4439], ["O", "1a", 0.7386, 0.9097, 0.0976], ["O", "1a", 0.7444, 0.3708, 0.5233], ["O", "1a", 0.7883, 0.605, 0.9577], ["O", "1a", 0.8157, 0.2547, 0.0383], ["O", "1a", 0.8693, 0.4466, 0.6844], ["O", "1a", 0.9027, 0.0988, 0.7467], ["O", "1a", 0.9475, 0.344, 0.1908], ["O", "1a", 0.9524, 0.7907, 0.6055]], "relaxed_in": "r²SCAN+U (U = 1.7 eV on Mn and 1 eV on Cr)", "starting_structure": "a calculated one from the Materials Project"}, "ground_state": {"method": "r²SCAN+U", "program": "dft", "energy_above_hull_meV_per_atom": 109, "magnetic_order": "antiferromagnetic"}, "notes_on_the_results": {"notes": ["In the calculated order, spins are opposed in all of the Cr2–Mn3 pairs at 2.94 Å and in all of the Cr1–Mn2 pairs at 2.94 Å. An element's sites are numbered as they come in the structure. The real crystal's pattern can be another.", "It isn't an altermagnet, since a translation takes one spin's atoms to the other's, which makes the two spins' bands the same at every k-point. None of the orders that were searched is one.", "The remaining notes are on the crystal's structure and ground state.", "The crystal's relaxation began in space group R3 with 36 atoms in the primitive cell, and didn't keep that symmetry."]}}